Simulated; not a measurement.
{"formula": "La5InAl4", "space_group": "P4/mmm", "property": "electric field gradients and quadrupole couplings", "method": {"name": "r²SCAN", "program": "dft", "known_error": "In our tests on 74 crystals, 83 quadrupole couplings of various elements lay typically 10% from the measured ones, and within 25% four times in five, though small ones can be far off."}, "notes": ["The gradients are for atoms at rest. Vzz is the tensor's principal value of largest size. A coupling is the size of eQVzz/h, for the isotope's tabulated quadrupole moment Q (Stone, IAEA, INDC(NDS)-0833, 2021). A site's number counts its element's sites in the structure's order.", "Spin–orbit coupling is left out, which can move the gradients at and beside In. In our tests it moved some heavy elements' by next to nothing, and Bi's in Bi₂Se₃ by over half.", "At La1, La2, La3 and In, a coarser mesh of k-points may change the gradient by up to a quarter, or by 0.04 × 10²¹ V/m² where it is small."], "caution": "Some of these results are doubtful; see the notes after them.", "structure": {"cell": {"a": 3.83, "c": 19.355}, "sites": [["La", "1a", 0, 0, 0], ["La", "2g", 0, 0, 0.1954], ["La", "2g", 0, 0, 0.3925], ["In", "1d", 0.5, 0.5, 0.5], ["Al", "2h", 0.5, 0.5, 0.0976], ["Al", "2h", 0.5, 0.5, 0.2939]], "relaxed_in": "r²SCAN", "starting_structure": "a calculated one from the Alexandria database"}, "values": {"sites": {"La1": {"Vzz_1e21_V_per_m2": 0.6, "asymmetry": 0.0, "isotope": "139La", "quadrupole_coupling_size_MHz": 2.98, "highest_NQR_line_MHz": 0.639}, "La2": {"Vzz_1e21_V_per_m2": 0.46, "asymmetry": 0.0, "isotope": "139La", "quadrupole_coupling_size_MHz": 2.29, "highest_NQR_line_MHz": 0.492}, "La3": {"Vzz_1e21_V_per_m2": -1.01, "asymmetry": 0.0, "isotope": "139La", "quadrupole_coupling_size_MHz": 5.05, "highest_NQR_line_MHz": 1.08}, "In": {"Vzz_1e21_V_per_m2": -0.69, "asymmetry": 0.0, "isotope": "115In", "quadrupole_coupling_size_MHz": 12.9, "highest_NQR_line_MHz": 2.14}, "Al1": {"Vzz_1e21_V_per_m2": 0.08, "asymmetry": 0.0, "Vzz_axis": "along c", "isotope": "27Al", "quadrupole_coupling_size_MHz": 0.293, "highest_NQR_line_MHz": 0.088}, "Al2": {"Vzz_1e21_V_per_m2": -0.19, "asymmetry": 0.0, "Vzz_axis": "along c", "isotope": "27Al", "quadrupole_coupling_size_MHz": 0.666, "highest_NQR_line_MHz": 0.2}}}, "ground_state": {"method": "r²SCAN", "program": "dft", "energy_above_hull_meV_per_atom": 73, "magnetic_order": "none"}, "notes_on_the_results": {"notes": ["At Al2, a coarser mesh of k-points changes the gradient by 5%.", "By Löwdin's projections, Al1's p orbital along the axis of Vzz holds 0.70 electrons, and the two across it 0.70 each on average; Al2's p orbital along the axis of Vzz holds 0.71 electrons, and the two across it 0.70 each on average. These counts move charge from anions to cations, so they compare only between sites with like neighbours, and to about 0.03 electron. In our tests an imbalance of under 0.2 electron followed the gradient poorly."]}, "run_times": {"this_property": ["r²SCAN single point with electric field gradients, 2 runs (10 atoms): 9 s (676 k-points) and 15 s (1,350 k-points) on 16 vCPUs (AMD EPYC).", "r²SCAN single point (10 atoms, 324 k-points): 21 s on 4 vCPUs (AMD EPYC).", "Together these used 7.8 vCPU-minutes."]}}